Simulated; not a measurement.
{"formula": "W3P", "space_group": "I-42m", "property": "surface energy and work function", "of": {"face": "(1 1 0)", "termination": "W, with 2 W at 0.31 Å beneath it as cut"}, "method": {"name": "r²SCAN on a slab", "program": "dft", "known_error": "In our r²SCAN tests, work functions were 0.2 eV too low on average and up to 0.7 (37 faces of 16 crystals), and five elements' mean surface energies within 21% of measurement; compounds' are untested."}, "notes": ["The surface stress is rough: in our test on one face of a metal, it went from 0.8 to 1.9 N/m with the mesh and the thickness.", "The cut breaks 41.8 W–W (2.79 to 3.19 Å) and 11.9 W–P (2.49 Å) bonds per nm², for the two new faces together.", "The slab is bare and stoichiometric. A learned potential (PET-OMat) chose its cut and starting positions, from which r²SCAN relaxed it. A reconstruction may have been missed, and no other thickness was tried.", "The values leave out spin–orbit coupling."], "values": {"surface_energy_J_per_m2": 1.76, "work_function_eV": 4.18, "tensile_surface_stress_averaged_over_directions_N_per_m": 0.9, "outer_atoms_move_out_from_slab_middle_A": {"W": -0.36}}, "structure": {"cell": {"a": 9.824, "c": 4.822}, "sites": [["W", "8f", 0.3542, 0, 0], ["W", "8i", 0.0938, 0.0938, 0.2336], ["W", "8i", 0.1997, 0.1997, 0.7285], ["P", "8g", 0.2921, 0, 0.5]], "relaxed_in": "r²SCAN", "starting_structure": "a calculated one from the Materials Project", "slab": {"atoms": 32, "thickness_A": 13.9, "surface_cell": {"a": 4.82, "b": 7.35, "gamma": 70.9}}}, "ground_state": {"method": "r²SCAN", "program": "dft", "energy_above_hull_meV_per_atom": 104, "magnetic_order": "none"}, "notes_on_the_results": {"notes": ["The remaining notes are on the crystal's structure and ground state.", "The crystal's relaxation began in space group I-4 with 16 atoms in the primitive cell, and ended within 0.03 Å of the higher symmetry of space group I-42m."]}, "run_times": {"this_property": ["The learned potential PET-OMat, first guess at the structure, which DFT may not use (16 atoms): 10 s on 4 vCPUs (AMD EPYC).", "The learned potential PET-OMat, screening and relaxations of candidate slabs, 3 runs (at most 112 atoms): from 2.6 min (1 face) to 6.1 min (13 faces) on 16 vCPUs (AMD EPYC), summing to 12 min.", "r²SCAN relaxation in a fixed cell (32 atoms, 64 k-points, cell with vacuum, 5 steps): 1.7 min on 16 vCPUs (Intel Xeon).", "r²SCAN single point, 2 runs: 87 s (16 atoms, 1,440 k-points) and 98 s (32 atoms, 144 k-points, cell with vacuum) on 16 vCPUs.", "r²SCAN relaxation in a fixed cell, 3 runs (cell with vacuum): from 81 s (48 atoms, 32 k-points, 6 steps) to 9.3 min (96 atoms, 16 k-points, 13 steps) on 16 vCPUs (AMD EPYC), summing to 12 min.", "r²SCAN single point, 6 runs: from 71 s (16 atoms, 1,008 k-points) to 4.1 min (96 atoms, 30 k-points, cell with vacuum) on 16 vCPUs (AMD EPYC), summing to 13 min.", "Together these used 11 vCPU-hours.", "These runs were for 4 cuts of its faces together."]}}